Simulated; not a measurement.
{"formula": "C30H40CoN6", "space_group": "P-1", "property": "electric field gradients and quadrupole couplings", "method": {"name": "r²SCAN+rVV10", "program": "dft", "known_error": "In our tests on 74 crystals, none a known magnet or with a U, 83 quadrupole couplings lay typically 10% from the measured ones, but small ones can be far off, and in four salts with nearly degenerate d orbitals Fe's Mössbauer splittings were mostly 1.6 to 3 times too large."}, "notes": ["The gradients are for atoms at rest. Vzz is the tensor's principal value of largest size. A coupling is the size of eQVzz/h, for the isotope's tabulated quadrupole moment Q (Stone, IAEA, INDC(NDS)-0833, 2021). A site's number counts its element's sites in the structure's order.", "The gradients are those of the magnetic state, whose order, uneven filling of the orbitals or slight distortion can give a site a gradient or an asymmetry that the structure's symmetry forbids. Where it makes a site's atoms differ, the largest is given. An NQR line leaves out the hyperfine field of that order, which would split it.", "Our tests had no ²H, and no ¹⁴N in a molecule. Where water or a CH₃, NH₃ or NH₄ group turns, a measured coupling is an average, and can be far smaller.", "The remaining notes are on the crystal's structure and ground state.", "Without a U, the gap in r²SCAN+rVV10 of a compound with moments on an open d shell can be several times too narrow.", "r²SCAN+rVV10 can choose the wrong magnetic order, or give one to a crystal that really has none."], "caution": "The crystal's structure or ground state is in some doubt; see the notes after the results.", "values": {"sites": {"N1": {"Vzz_1e21_V_per_m2": 3.39, "asymmetry": 0.5, "isotope": "14N", "quadrupole_coupling_size_MHz": 1.67, "highest_NQR_line_MHz": 1.46}, "N2": {"Vzz_1e21_V_per_m2": 3.19, "asymmetry": 0.44, "isotope": "14N", "quadrupole_coupling_size_MHz": 1.58, "highest_NQR_line_MHz": 1.36}, "N3": {"Vzz_1e21_V_per_m2": -7.36, "asymmetry": 0.01, "isotope": "14N", "quadrupole_coupling_size_MHz": 3.64, "highest_NQR_line_MHz": 2.74}, "H1": {"Vzz_1e21_V_per_m2": 2.79, "asymmetry": 0.02, "isotope": "2H", "quadrupole_coupling_size_MHz": 0.193, "highest_NQR_line_MHz": 0.146}, "H2": {"Vzz_1e21_V_per_m2": 2.8, "asymmetry": 0.03, "isotope": "2H", "quadrupole_coupling_size_MHz": 0.194, "highest_NQR_line_MHz": 0.147}, "H3": {"Vzz_1e21_V_per_m2": 2.76, "asymmetry": 0.03, "isotope": "2H", "quadrupole_coupling_size_MHz": 0.191, "highest_NQR_line_MHz": 0.144}, "H4": {"Vzz_1e21_V_per_m2": 2.84, "asymmetry": 0.04, "isotope": "2H", "quadrupole_coupling_size_MHz": 0.196, "highest_NQR_line_MHz": 0.149}, "H5": {"Vzz_1e21_V_per_m2": 2.98, "asymmetry": 0.13, "isotope": "2H", "quadrupole_coupling_size_MHz": 0.206, "highest_NQR_line_MHz": 0.161}, "H6": {"Vzz_1e21_V_per_m2": 2.79, "asymmetry": 0.03, "isotope": "2H", "quadrupole_coupling_size_MHz": 0.193, "highest_NQR_line_MHz": 0.146}, "H7": {"Vzz_1e21_V_per_m2": 3.47, "asymmetry": 0.12, "isotope": "2H", "quadrupole_coupling_size_MHz": 0.24, "highest_NQR_line_MHz": 0.187}, "H8": {"Vzz_1e21_V_per_m2": 2.8, "asymmetry": 0.04, "isotope": "2H", "quadrupole_coupling_size_MHz": 0.193, "highest_NQR_line_MHz": 0.147}, "H9": {"Vzz_1e21_V_per_m2": 3.38, "asymmetry": 0.13, "isotope": "2H", "quadrupole_coupling_size_MHz": 0.234, "highest_NQR_line_MHz": 0.183}, "H10": {"Vzz_1e21_V_per_m2": 2.61, "asymmetry": 0.04, "isotope": "2H", "quadrupole_coupling_size_MHz": 0.18, "highest_NQR_line_MHz": 0.137}, "H11": {"Vzz_1e21_V_per_m2": 2.79, "asymmetry": 0.04, "isotope": "2H", "quadrupole_coupling_size_MHz": 0.193, "highest_NQR_line_MHz": 0.147}, "H12": {"Vzz_1e21_V_per_m2": 2.76, "asymmetry": 0.05, "isotope": "2H", "quadrupole_coupling_size_MHz": 0.191, "highest_NQR_line_MHz": 0.146}, "H13": {"Vzz_1e21_V_per_m2": 2.75, "asymmetry": 0.05, "isotope": "2H", "quadrupole_coupling_size_MHz": 0.19, "highest_NQR_line_MHz": 0.145}, "H14": {"Vzz_1e21_V_per_m2": 2.85, "asymmetry": 0.08, "isotope": "2H", "quadrupole_coupling_size_MHz": 0.197, "highest_NQR_line_MHz": 0.152}, "H15": {"Vzz_1e21_V_per_m2": 2.76, "asymmetry": 0.02, "isotope": "2H", "quadrupole_coupling_size_MHz": 0.19, "highest_NQR_line_MHz": 0.144}, "H16": {"Vzz_1e21_V_per_m2": 2.85, "asymmetry": 0.08, "isotope": "2H", "quadrupole_coupling_size_MHz": 0.197, "highest_NQR_line_MHz": 0.152}, "H17": {"Vzz_1e21_V_per_m2": 2.81, "asymmetry": 0.05, "isotope": "2H", "quadrupole_coupling_size_MHz": 0.194, "highest_NQR_line_MHz": 0.148}, "H18": {"Vzz_1e21_V_per_m2": 2.82, "asymmetry": 0.04, "isotope": "2H", "quadrupole_coupling_size_MHz": 0.195, "highest_NQR_line_MHz": 0.148}, "H19": {"Vzz_1e21_V_per_m2": 2.78, "asymmetry": 0.03, "isotope": "2H", "quadrupole_coupling_size_MHz": 0.192, "highest_NQR_line_MHz": 0.145}, "H20": {"Vzz_1e21_V_per_m2": 2.78, "asymmetry": 0.03, "isotope": "2H", "quadrupole_coupling_size_MHz": 0.192, "highest_NQR_line_MHz": 0.145}, "Co": {"Vzz_1e21_V_per_m2": -12.1, "asymmetry": 0.18, "Vzz_axis": "at 44° to its shortest bond (to N)", "isotope": "59Co", "quadrupole_coupling_size_MHz": 122, "highest_NQR_line_MHz": 26.1}, "C1": {"Vzz_1e21_V_per_m2": 3.11, "asymmetry": 0.58}, "C2": {"Vzz_1e21_V_per_m2": 0.63, "asymmetry": 0.58}, "C3": {"Vzz_1e21_V_per_m2": 0.197, "asymmetry": 0.78}, "C4": {"Vzz_1e21_V_per_m2": 0.66, "asymmetry": 0.32}, "C5": {"Vzz_1e21_V_per_m2": 2.88, "asymmetry": 0.62}, "C6": {"Vzz_1e21_V_per_m2": 2.8, "asymmetry": 0.31}, "C7": {"Vzz_1e21_V_per_m2": 1.76, "asymmetry": 0.6}, "C8": {"Vzz_1e21_V_per_m2": 2.12, "asymmetry": 0.09}, "C9": {"Vzz_1e21_V_per_m2": 2.08, "asymmetry": 0.38}, "C10": {"Vzz_1e21_V_per_m2": 0.63, "asymmetry": 0.28}, "C11": {"Vzz_1e21_V_per_m2": 2.98, "asymmetry": 0.26}, "C12": {"Vzz_1e21_V_per_m2": 2.04, "asymmetry": 0.46}, "C13": {"Vzz_1e21_V_per_m2": -4.04, "asymmetry": 0.01}, "C14": {"Vzz_1e21_V_per_m2": 0.75, "asymmetry": 0.59}, "C15": {"Vzz_1e21_V_per_m2": 3.07, "asymmetry": 0.32}}}, "structure": {"cell": {"a": 8.317, "b": 8.553, "c": 10.624, "alpha": 112.76, "beta": 97.89, "gamma": 98.02}, "sites": [["N", "2i", 0.0677, 0.8794, 0.8373], ["N", "2i", 0.1235, 0.8933, 0.0871], ["N", "2i", 0.3835, 0.7062, 0.922], ["H", "2i", 0.0182, 0.356, 0.4742], ["H", "2i", 0.0483, 0.3421, 0.7618], ["H", "2i", 0.0022, 0.4813, 0.1071], ["H", "2i", 0.0055, 0.483, 0.273], ["H", "2i", 0.0964, 0.0246, 0.4223], ["H", "2i", 0.134, 0.8085, 0.5262], ["H", "2i", 0.1437, 0.797, 0.8404], ["H", "2i", 0.1836, 0.6941, 0.6289], ["H", "2i", 0.1957, 0.8167, 0.0326], ["H", "2i", 0.2272, 0.2438, 0.0238], ["H", "2i", 0.2765, 0.4454, 0.661], ["H", "2i", 0.2858, 0.2258, 0.8654], ["H", "2i", 0.305, 0.4351, 1.0016], ["H", "2i", 0.2902, 0.4515, 0.3116], ["H", "2i", 0.3124, 0.3454, 0.4909], ["H", "2i", 0.3195, 0.1258, 0.6256], ["H", "2i", 0.3966, 0.12, 0.2622], ["H", "2i", 0.4283, 0.5556, 0.6062], ["H", "2i", 0.4332, 0.8407, 0.6019], ["H", "2i", 0.4191, 0.947, 0.7778], ["Co", "1a", 0, 0, 0], ["C", "2i", 0.0303, 0.8776, 0.7113], ["C", "2i", 0.0334, 0.5657, 0.219], ["C", "2i", 0.069, 0.0156, 0.3168], ["C", "2i", 0.087, 0.7496, 0.5923], ["C", "2i", 0.1451, 0.9086, 0.2178], ["C", "2i", 0.2133, 0.6556, 0.2649], ["C", "2i", 0.2661, 0.8167, 0.2617], ["C", "2i", 0.316, 0.3016, 0.9783], ["C", "2i", 0.3315, 0.5763, 0.3088], ["C", "2i", 0.373, 0.4287, 0.5996], ["C", "2i", 0.4356, 0.8951, 0.2992], ["C", "2i", 0.4506, 0.1881, 0.6574], ["C", "2i", 0.4829, 0.2975, 0.034], ["C", "2i", 0.4972, 0.0661, 0.295], ["C", "2i", 0.4999, 0.3471, 0.6513]], "relaxed_in": "r²SCAN+rVV10", "starting_structure": "a measured one from the Crystallography Open Database"}, "ground_state": {"method": "r²SCAN+rVV10", "program": "dft", "energy_above_hull_meV_per_atom": 121, "magnetic_order": "ferromagnetic", "kind_of_order_is_decided_in_this_method": false}, "notes_on_the_results": {"notes": ["By Löwdin's projections, Co's d orbitals hold 7.53 electrons, and dxy + dx²−y² − (dxz + dyz)/2 − dz² is −0.12, with z along the axis of Vzz. These counts move charge from anions to cations, so they compare only between sites with like neighbours, and to about 0.03 electron. A positive imbalance makes Vzz more positive, but uneven p orbitals, which aren't counted, often outweigh it.", "The remaining notes are on the crystal's structure and ground state.", "Its volume ends 7% smaller than in the measured structure from which it began. The calculation leaves out thermal and zero-point expansion.", "The magnetic order is undecided, since the lowest states are too close to rank with confidence. The spins lie 8.3 Å or more apart and hardly couple, so they would be paramagnetic at all but the lowest temperatures."]}, "run_times": {"this_property": ["r²SCAN+rVV10 single point with electric field gradients (77 atoms, 72 k-points, spin-polarised): 1.7 min on 16 vCPUs (AMD EPYC).", "r²SCAN+rVV10 single point (77 atoms, 72 k-points, spin-polarised): 2.3 min on 16 vCPUs (AMD EPYC).", "Together these used 64 vCPU-minutes."]}}